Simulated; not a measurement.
{"formula": "AlSb", "space_group": "F-43m", "property": "a dopant's or impurity's charge states, levels and formation energy", "of": {"defect": "Ir on Al's site"}, "series": ["Guests on Al's site in AlSb (F-43m)", "Ir on Al's site in different crystals"], "results": {"r²SCAN+rVV10": {"method": {"name": "r²SCAN+rVV10 supercell at one k-point, searched from several starting structures in PBEsol, corrected for its size, and set against HSE06's band edges, with the energies of the states that are stable or nearly so from a larger supercell of 128 atoms at four k-points", "program": "VASP 6.6.1 for the supercells and the alignment of the band edges, and our DFT code for the host's permittivities, gap in HSE06 and competing phases, with our own scripts for the search, the relaxations and the size correction", "known_error": "As it's run here, against 33 measured levels of 4d and 5d metals on a site (21 in Si or Ge), this method was 0.18 eV off on average, or 14% of the gap (35% at worst), and mostly too high, where guessing mid-gap is 26% off. Any that it didn't find in the gap (5) count as at its edge. That passed our mark. The tests of the method as it's run here weren't blind: the calculation, and our rules for which values count, were refined after results on those cases had been seen, though nothing was fitted to them. Formation energies were checked only for 8 interstitial 3d metals in Si, and were 0.43 eV (16%) from measured ones on average, and mostly too low.", "formation_energies": "They are VASP's, all raised by 0.14 eV, which is our DFT code's difference from it on single points at a charge of 0, each with its own elements. That is because VASP's PAW files here are lighter."}, "values": {"host_band_gap_in_HSE06_eV": 1.76, "stable_charges": [2, 1, 0, -1, -2], "transition_levels": [{"charges": "+2/+1", "above_valence_band_eV": 0.17, "below_conduction_band_eV": 1.58}, {"charges": "+1/0", "above_valence_band_eV": 0.64, "below_conduction_band_eV": 1.12}, {"charges": "0/-1", "above_valence_band_eV": 1.04, "below_conduction_band_eV": 0.72}, {"charges": "-1/-2", "above_valence_band_eV": 1.46, "below_conduction_band_eV": 0.3}], "formation_energy_with_fermi_level_at_valence_band_top_eV": {"+2": 2.9, "+1": 3.07, "0": 3.71, "-1": 4.75, "-2": 6.21, "-3": 8.44}, "formation_energy_with_fermi_level_in_mid_gap_eV": 3.71, "growth_for_these_energies": {"favours_the_defect": "most", "chemical_potentials_from_elements_at_0_K_eV": {"Ir": -1.59, "Al": -0.48}, "in_equilibrium_with": ["elemental Sb", "solid IrAl₂ (structure by analogy)"]}, "unpaired_electrons": {"+2": 0, "+1": 1, "0": 0, "-1": 1, "-2": null}}, "bader_charges": {"method": "Bader's partition of r²SCAN+rVV10's density in our DFT code, on VASP's structures and spins, in units of e. They are usually much smaller than formal charges.", "by_the_cell's_charge": {"+2": {"guest": -0.61, "atom_that_it_replaces": 1.84, "nearest_neighbours": [{"element": "Sb", "count": 4, "mean_charge": -0.95, "in_the_perfect_crystal": -1.84}]}, "+1": {"guest": -0.63, "atom_that_it_replaces": 1.84, "nearest_neighbours": [{"element": "Sb", "count": 4, "mean_charge": -1.05, "in_the_perfect_crystal": -1.84}]}, "0": {"guest": -0.68, "atom_that_it_replaces": 1.84, "nearest_neighbours": [{"element": "Sb", "count": 4, "mean_charge": -1.13, "in_the_perfect_crystal": -1.84}]}, "−1": {"guest": -0.73, "atom_that_it_replaces": 1.84, "nearest_neighbours": [{"element": "Sb", "count": 4, "mean_charge": -1.23, "in_the_perfect_crystal": -1.84}]}, "−2": {"guest": -0.77, "atom_that_it_replaces": 1.84, "nearest_neighbours": [{"element": "Sb", "count": 4, "mean_charge": -1.34, "in_the_perfect_crystal": -1.84}]}}}, "second_code": {"method": "Our DFT code repeated the stable states in r²SCAN+rVV10 as single points on VASP's structures and spins, with its own PAW files and its own energies of the elements. It then searched each for a lower electronic state, with the spin free and the atoms held. The structures, the band edges, any change in a larger supercell and any hydrogen-like estimate are taken from the first calculation, so those aren't checked.", "levels_above_valence_band": {"(+2/+1)": {"VASP_eV": 0.17, "dft_eV": 0.17, "difference_as_percent_of_the_gap": 0.1}, "(+1/0)": {"VASP_eV": 0.64, "dft_eV": 0.65, "difference_as_percent_of_the_gap": 0.8}, "(0/−1)": {"VASP_eV": 1.04, "dft_eV": 1.04, "difference_as_percent_of_the_gap": 0.1}, "(−1/−2)": {"VASP_eV": 1.46, "dft_eV": 1.46, "difference_as_percent_of_the_gap": 0.1}}, "formation_energy_from_the_elements_in_mid_gap": {"VASP_eV": 2.46, "dft_eV": 2.6, "difference_as_percent": 5.6}, "search_by_charge": {"+2": "It found no state more than 0.05 eV lower.", "+1": "It found no state more than 0.05 eV lower.", "0": "It found no state more than 0.05 eV lower.", "−1": "It found no state more than 0.05 eV lower.", "−2": "It found no state more than 0.05 eV lower."}}, "g0w0": {"method": "Our DFT code ran G₀W₀ from r²SCAN, without spin–orbit coupling, on the host's own cell, with a k-mesh of 4×4×4, and on the defect's closed shells, with the supercell's 54 sites and one k-point. A closed shell's quasiparticle gives the level with the atoms held, and our own code corrects that for the cell's size, taking its charge as a point. VASP's energy of the relaxation that follows is added where an electron leaves, and subtracted where one arrives. A level that takes several electrons at once is the mean of its steps. These levels weren't converged in the cell's size or checked against measurements, and a d or f level can depend strongly on the functional from which G₀W₀ starts.", "host's_gap_eV": 1.95, "levels": {"(+2/+1)": {"r²SCAN+rVV10's_level_as_percent_of_HSE06's_gap": 10, "G₀W₀'s_level_above_its_valence_band_eV": 0.17, "as_percent_of_its_gap": 9, "steps": [{"from_charge": 2, "to_charge": 1, "G₀W₀'s_level_with_the_atoms_held_eV": 0.1, "r²SCAN+rVV10's_relaxation_energy_eV": 0.15, "change_in_a_larger_supercell_eV": 0.23}]}, "(+1/0)": {"r²SCAN+rVV10's_level_as_percent_of_HSE06's_gap": 36, "G₀W₀'s_level_above_its_valence_band_eV": 0.7, "as_percent_of_its_gap": 36, "steps": [{"from_charge": 0, "to_charge": 1, "G₀W₀'s_level_with_the_atoms_held_eV": 0.26, "r²SCAN+rVV10's_relaxation_energy_eV": 0.2, "change_in_a_larger_supercell_eV": 0.24}]}, "(0/−1)": {"r²SCAN+rVV10's_level_as_percent_of_HSE06's_gap": 59, "G₀W₀'s_level_above_its_valence_band_eV": 1.08, "as_percent_of_its_gap": 56, "steps": [{"from_charge": 0, "to_charge": -1, "G₀W₀'s_level_with_the_atoms_held_eV": 1.33, "r²SCAN+rVV10's_relaxation_energy_eV": 0.15, "change_in_a_larger_supercell_eV": -0.1}]}}}}, "HSE06": {"method": {"name": "HSE06 supercell at one k-point, with the atoms relaxed from where r²SCAN+rVV10 left them after a search in PBEsol, and corrected for its size, with r²SCAN+rVV10's changes of energy in a larger supercell of 128 atoms at four k-points", "program": "Our DFT code, after the semilocal runs in VASP 6.6.1, with our own scripts for the search, the relaxations and the size correction", "known_error": "As it's run here, against 33 measured levels of 4d and 5d metals on a site (21 in Si or Ge), this method was 0.12 eV off on average, or 10% of the gap (32% at worst), and mostly too high, where guessing mid-gap is 26% off. Any that it didn't find in the gap (6) count as at its edge. That passed our mark. The tests of the method as it's run here weren't blind: the calculation, and our rules for which values count, were refined after results on those cases had been seen, though nothing was fitted to them."}, "values": {"host_band_gap_eV": 1.76, "stable_charges": [1, 0, -1, -2], "transition_levels": [{"charges": "+1/0", "above_valence_band_eV": 0.46, "below_conduction_band_eV": 1.3}, {"charges": "0/-1", "above_valence_band_eV": 0.92, "below_conduction_band_eV": 0.83}, {"charges": "-1/-2", "above_valence_band_eV": 1.34, "below_conduction_band_eV": 0.41}], "capture_of_a_carrier": {"charge_before": -1, "captures": "hole", "zero_phonon_line_eV": 0.92, "relaxation_energy_eV": 0.15, "mean_phonon_energy_meV": 28, "huang_rhys_factor": 5.5, "classical_barrier_to_nonradiative_capture_eV": 0.99, "emission_peak_if_radiative_eV": 0.77, "emission_width_at_300_K_eV": 0.22}}}, "DD-RSH-CAM": {"method": {"name": "DD-RSH-CAM supercell at one k-point, with the atoms relaxed from where r²SCAN+rVV10 left them after a search in PBEsol, and corrected for its size, with r²SCAN+rVV10's changes of energy in a larger supercell of 128 atoms at four k-points", "program": "Our DFT code, after the semilocal runs in VASP 6.6.1, with our own scripts for the search, the relaxations and the size correction", "known_error": "As it's run here, against 31 measured levels of 4d and 5d metals on a site (21 in Si or Ge), this method was 0.17 eV off on average, or 13% of the gap (32% at worst), and mostly too high, where guessing mid-gap is 25% off. Any that it didn't find in the gap (6) count as at its edge. That passed our mark. It gave no value for 2 more. The tests of the method as it's run here weren't blind: the calculation, and our rules for which values count, were refined after results on those cases had been seen, though nothing was fitted to them."}, "values": {"host_band_gap_eV": 1.79, "stable_charges": [2, 1, 0, -1, -2], "transition_levels": [{"charges": "+2/+1", "above_valence_band_eV": 0.03, "below_conduction_band_eV": 1.76}, {"charges": "+1/0", "above_valence_band_eV": 0.48, "below_conduction_band_eV": 1.31}, {"charges": "0/-1", "above_valence_band_eV": 0.95, "below_conduction_band_eV": 0.85}, {"charges": "-1/-2", "above_valence_band_eV": 1.34, "below_conduction_band_eV": 0.46}], "capture_of_a_carrier": {"charge_before": -1, "captures": "hole", "zero_phonon_line_eV": 0.95, "relaxation_energy_eV": 0.16, "mean_phonon_energy_meV": 27, "huang_rhys_factor": 6.1, "classical_barrier_to_nonradiative_capture_eV": 0.93, "emission_peak_if_radiative_eV": 0.78, "emission_width_at_300_K_eV": 0.23}}}}, "formation_energy_from_the_elements_in_mid_gap": {"about": "The guest comes from its element at 0 K, and any atom that it replaces returns to its own, so no compound limits their chemical potentials. The Fermi level is in the middle of HSE06's gap, and each method has its own lowest charge there. The elements have r²SCAN's structures and magnetic orders in each method, but for weak moments and moves worth under 0.05 eV, and any change that r²SCAN found in a larger supercell is added in each. Unless it's noted otherwise, the r²SCAN and rev-vdW-DF2 values are VASP's, shifted by our DFT code's difference from it on single points in r²SCAN. The HSE06 value comes from the same code and supercells as its levels, with no dispersion forces. The rev-vdW-DF2 value comes from single points in VASP on r²SCAN's structures and spins, at each charge within 0.5 eV of the lowest in r²SCAN. HSE06's and rev-vdW-DF2's formation energies haven't been checked against measurements. HSE06's value rests on elemental Ir, and a hybrid is poorly suited to a metal with partly filled d bands.", "r²SCAN+rVV10": {"program": "VASP, shifted towards our DFT code", "charge": 0, "energy_eV": 2.6}, "HSE06": {"program": "our DFT code", "charge": 0, "energy_eV": 2.41, "by_charge_with_fermi_level_at_valence_band_top_eV": {"+1": 1.95, "0": 2.41, "−1": 3.33, "−2": 4.68}}, "rev-vdW-DF2": {"program": "VASP, shifted towards our DFT code", "charge": 0, "energy_eV": 2.47}, "agreement": {"on_the_sign": "they agree", "spread_eV": 0.19, "spread_as_percent_of_the_mean_size": 8}}, "explaining_quantities": {"about": "These are for the first supercell, and the charges that came out stable, except those whose energy is only an estimate. Each functional relaxes from the last one's structure, and stops once it's predicted to gain under 8 meV more (16 in r²SCAN, after its first step), so distances may be a few hundredths of an Å off its own minimum, or still the last one's. One k-point can split bonds that should be equal, by as much as 6% for a soft centre in a narrow gap, and so a splitting of that size doesn't show a real distortion. A guest's move off its site may be false too. Orbitals are Kohn–Sham ones at the supercell's one k-point, which misses the band edges, and count from that functional's own valence-band top with no correction for the cell's charge, so they aren't transition levels. The nearest atoms needn't all be bonded.", "host_band_edges_on_r²SCAN+rVV10's_structure_with_the_mean_potentials_aligned": {"r²SCAN+rVV10": {"valence_band_top_eV": 0.0, "conduction_band_bottom_eV": 1.42}, "HSE06": {"valence_band_top_eV": -0.26, "conduction_band_bottom_eV": 1.49}}, "host_static_permittivity_in_r²SCAN_principal_values": [11.5, 11.5, 11.5], "r²SCAN+rVV10": {"moments_and_shares": "within VASP's atomic spheres", "nearest_atoms_of_the_replaced_atom_Å": {"Sb": [2.67, 2.67, 2.67, 2.67]}, "by_charge": {"+2": {"nearest_atoms_Å": {"Sb": [2.57, 2.57, 2.58, 2.58]}, "guest_off_its_site_Å": 0.09, "largest_move_of_a_host_atom_Å": 0.15, "the_cell's_moment_μB": 0, "highest_filled_orbital": {"eV": -0.31, "percent_on_the_guest": 9}, "lowest_empty_orbital": {"eV": 0.16, "percent_on_the_guest": 51}}, "+1": {"nearest_atoms_Å": {"Sb": [2.57, 2.58, 2.58, 2.58]}, "guest_off_its_site_Å": 0.03, "largest_move_of_a_host_atom_Å": 0.14, "the_cell's_moment_μB": 1, "moment_on_the_guest_μB": 0.39, "highest_filled_orbital": {"eV": -0.11, "percent_on_the_guest": 44}, "lowest_empty_orbital": {"eV": 0.43, "percent_on_the_guest": 57}}, "0": {"nearest_atoms_Å": {"Sb": [2.56, 2.57, 2.58, 2.58]}, "guest_off_its_site_Å": 0.22, "largest_move_of_a_host_atom_Å": 0.26, "the_cell's_moment_μB": 0, "highest_filled_orbital": {"eV": 0.11, "percent_on_the_guest": 54}, "lowest_empty_orbital": {"eV": 0.86, "percent_on_the_guest": 52}}, "-1": {"nearest_atoms_Å": {"Sb": [2.56, 2.56, 2.57, 2.57]}, "guest_off_its_site_Å": 0.21, "largest_move_of_a_host_atom_Å": 0.23, "the_cell's_moment_μB": 1, "moment_on_the_guest_μB": 0.43, "highest_filled_orbital": {"eV": 0.69, "percent_on_the_guest": 52}, "lowest_empty_orbital": {"eV": 1.06, "percent_on_the_guest": 50}}, "-2": {"is_settled": false, "nearest_atoms_Å": {"Sb": [2.55, 2.56, 2.58, 2.58]}, "guest_off_its_site_Å": 0.22, "largest_move_of_a_host_atom_Å": 0.22, "the_cell's_moment_μB": 2, "moment_on_the_guest_μB": 0.83, "highest_filled_orbital": {"eV": 0.93, "percent_on_the_guest": 48}, "lowest_empty_orbital": {"eV": 1.46, "percent_on_the_guest": 60}}}}, "HSE06": {"moments_and_shares": "Hirshfeld's and Voronoi's, in our DFT code", "nearest_atoms_of_the_replaced_atom_Å": {"Sb": [2.67, 2.67, 2.67, 2.67]}, "by_charge": {"+1": {"no_atom_moved_in_this_functional": true, "nearest_atoms_Å": {"Sb": [2.57, 2.58, 2.58, 2.58]}, "guest_off_its_site_Å": 0.03, "largest_move_of_a_host_atom_Å": 0.14, "the_cell's_moment_μB": 1, "moment_on_the_guest_μB": 0.46, "highest_filled_orbital": {"eV": -0.19, "percent_on_the_guest": 23}, "lowest_empty_orbital": {"eV": 0.77, "percent_on_the_guest": 36}}, "0": {"nearest_atoms_Å": {"Sb": [2.55, 2.56, 2.57, 2.57]}, "guest_off_its_site_Å": 0.25, "largest_move_of_a_host_atom_Å": 0.27, "the_cell's_moment_μB": 0, "highest_filled_orbital": {"eV": -0.07, "percent_on_the_guest": 27}, "lowest_empty_orbital": {"eV": 1.2, "percent_on_the_guest": 32}}, "-1": {"nearest_atoms_Å": {"Sb": [2.56, 2.56, 2.56, 2.57]}, "guest_off_its_site_Å": 0.22, "largest_move_of_a_host_atom_Å": 0.25, "the_cell's_moment_μB": 1, "moment_on_the_guest_μB": 0.51, "highest_filled_orbital": {"eV": 0.59, "percent_on_the_guest": 30}, "lowest_empty_orbital": {"eV": 1.41, "percent_on_the_guest": 33}}, "-2": {"nearest_atoms_Å": {"Sb": [2.55, 2.55, 2.58, 2.58]}, "guest_off_its_site_Å": 0.23, "largest_move_of_a_host_atom_Å": 0.23, "the_cell's_moment_μB": 2, "moment_on_the_guest_μB": 1.0, "highest_filled_orbital": {"eV": 0.86, "percent_on_the_guest": 28}, "lowest_empty_orbital": {"eV": 1.88, "percent_on_the_guest": 34}}}}, "DD-RSH-CAM": {"moments_and_shares": "Hirshfeld's and Voronoi's, in our DFT code", "nearest_atoms_of_the_replaced_atom_Å": {"Sb": [2.67, 2.67, 2.67, 2.67]}, "by_charge": {"+2": {"nearest_atoms_Å": {"Sb": [2.56, 2.56, 2.57, 2.57]}, "guest_off_its_site_Å": 0.09, "largest_move_of_a_host_atom_Å": 0.17, "the_cell's_moment_μB": 0, "highest_filled_orbital": {"eV": -0.35, "percent_on_the_guest": 4}, "lowest_empty_orbital": {"eV": 0.58, "percent_on_the_guest": 30}}, "+1": {"nearest_atoms_Å": {"Sb": [2.57, 2.57, 2.57, 2.58]}, "guest_off_its_site_Å": 0.03, "largest_move_of_a_host_atom_Å": 0.14, "the_cell's_moment_μB": 1, "moment_on_the_guest_μB": 0.5, "highest_filled_orbital": {"eV": -0.21, "percent_on_the_guest": 20}, "lowest_empty_orbital": {"eV": 0.89, "percent_on_the_guest": 35}}, "0": {"nearest_atoms_Å": {"Sb": [2.54, 2.55, 2.56, 2.56]}, "guest_off_its_site_Å": 0.26, "largest_move_of_a_host_atom_Å": 0.28, "the_cell's_moment_μB": 0, "highest_filled_orbital": {"eV": -0.14, "percent_on_the_guest": 23}, "lowest_empty_orbital": {"eV": 1.3, "percent_on_the_guest": 31}}, "-1": {"nearest_atoms_Å": {"Sb": [2.55, 2.55, 2.56, 2.56]}, "guest_off_its_site_Å": 0.21, "largest_move_of_a_host_atom_Å": 0.26, "the_cell's_moment_μB": 1, "moment_on_the_guest_μB": 0.57, "highest_filled_orbital": {"eV": 0.54, "percent_on_the_guest": 27}, "lowest_empty_orbital": {"eV": 1.47, "percent_on_the_guest": 30}}, "-2": {"nearest_atoms_Å": {"Sb": [2.55, 2.55, 2.58, 2.58]}, "guest_off_its_site_Å": 0.24, "largest_move_of_a_host_atom_Å": 0.23, "the_cell's_moment_μB": 2, "moment_on_the_guest_μB": 1.08, "highest_filled_orbital": {"eV": 0.79, "percent_on_the_guest": 25}, "lowest_empty_orbital": {"eV": 2.0, "percent_on_the_guest": 31}}}}}, "structure": {"host": {"relaxed_in": "r²SCAN+rVV10", "relaxed_by": "our DFT code", "cell": {"a": 6.158}, "sites": [["Al", "4a", 0, 0, 0], ["Sb", "4c", 0.25, 0.25, 0.25]], "starting_structure": "a measured one from the Crystallography Open Database"}, "defect_in_r²SCAN+rVV10": {"supercell_vectors_Å": [[9.237, 0.0, -9.237], [0.0, 9.237, -9.237], [9.237, 9.237, 0.0]], "the_16_nearest_atoms_from_the_guest_by_charge_Å": {"+2": [["Sb", 1.45, 1.55, 1.45], ["Sb", -1.45, 1.56, -1.45], ["Sb", -1.52, -1.42, 1.53], ["Sb", 1.53, -1.42, -1.52], ["Al", -0.04, -3.0, -3.1], ["Al", -3.1, -3.0, -0.04], ["Al", 0.06, -3.0, 3.11], ["Al", 3.11, -3.0, 0.06], ["Al", -3.07, 0.07, -3.07], ["Al", 3.08, 0.07, 3.08], ["Al", -3.1, 0.15, 3.12], ["Al", 3.12, 0.16, -3.1], ["Al", 0.07, 3.17, -3.07], ["Al", -3.07, 3.17, 0.07], ["Al", -0.05, 3.17, 3.08], ["Al", 3.08, 3.17, -0.06]], "+1": [["Sb", -1.54, 1.37, -1.54], ["Sb", 1.53, 1.39, 1.54], ["Sb", -1.5, -1.5, 1.48], ["Sb", 1.48, -1.5, -1.5], ["Al", -3.08, 3.02, 0.02], ["Al", 0.01, 3.02, -3.08], ["Al", 3.08, 3.02, 0.0], ["Al", 0.0, 3.03, 3.09], ["Al", 3.08, -3.08, 0.04], ["Al", 0.03, -3.08, 3.09], ["Al", 3.09, 0.04, -3.09], ["Al", -0.03, -3.08, -3.09], ["Al", -3.09, -3.08, -0.04], ["Al", -3.09, 0.04, 3.09], ["Al", 3.12, -0.05, 3.12], ["Al", -3.13, -0.06, -3.13]], "0": [["Sb", -1.63, 1.09, -1.64], ["Sb", 1.62, 1.13, 1.64], ["Sb", 1.41, -1.62, -1.44], ["Sb", -1.43, -1.62, 1.41], ["Al", -3.08, 2.78, -0.05], ["Al", 3.08, 2.79, 0.05], ["Al", -0.06, 2.78, -3.09], ["Al", 0.05, 2.8, 3.09], ["Al", 3.05, -0.17, -3.07], ["Al", -3.07, -0.17, 3.06], ["Al", 3.05, -3.23, 0.01], ["Al", 0.01, -3.23, 3.05], ["Al", -3.06, -3.23, -0.03], ["Al", -0.02, -3.23, -3.07], ["Al", 3.18, -0.28, 3.18], ["Al", -3.2, -0.29, -3.2]], "-1": [["Sb", -1.59, 1.2, -1.61], ["Sb", 1.58, 1.23, 1.6], ["Sb", 1.37, -1.66, -1.4], ["Sb", -1.39, -1.66, 1.38], ["Al", 3.06, 2.84, 0.06], ["Al", -3.08, 2.83, -0.07], ["Al", 0.06, 2.85, 3.07], ["Al", -0.07, 2.84, -3.08], ["Al", 3.0, -0.19, -3.02], ["Al", -3.02, -0.19, 3.01], ["Al", 3.12, -0.22, 3.13], ["Al", 3.03, -3.24, -0.01], ["Al", -0.01, -3.25, 3.04], ["Al", -3.14, -0.23, -3.14], ["Al", -3.05, -3.25, -0.01], ["Al", -0.01, -3.25, -3.06]], "-2, not settled": [["Sb", -1.59, 1.21, -1.59], ["Sb", 1.58, 1.23, 1.59], ["Sb", 1.41, -1.61, -1.44], ["Sb", -1.44, -1.61, 1.42], ["Al", 3.06, 2.81, 0.06], ["Al", 0.05, 2.81, 3.07], ["Al", -3.08, 2.8, -0.07], ["Al", -0.07, 2.8, -3.08], ["Al", 3.04, -0.25, -3.06], ["Al", -3.06, -0.25, 3.04], ["Al", 3.11, -0.22, 3.11], ["Al", 3.02, -3.23, -0.06], ["Al", -0.06, -3.23, 3.02], ["Al", -3.13, -0.23, -3.13], ["Al", -3.04, -3.23, 0.04], ["Al", 0.04, -3.23, -3.04]]}}}, "notes": {"on all the methods": ["Charges from +2 to −4 were calculated, in a supercell of 54 atoms whose images lie 13.1 Å apart. There, at one mean-value k-point, away from Γ, VASP relaxed 50 defect structures with PBEsol, and then, with r²SCAN+rVV10, the best at each charge that the defect held. A relaxation stops, often at its first step in the second functional, once it is predicted to gain under 4 meV more in the first or 8 meV in the second (16 after its first step), and that gain is counted. One that runs out of steps may have up to 50 meV left. The size correction (after Kumagai and Oba) uses a static permittivity of 11.5. Of the structures in PBEsol, 24 began from random distortions, at charges of +2, +1, 0, −1, −2 and −3. Where PBEsol left other forms near the best there, the lowest few were relaxed in r²SCAN+rVV10 too. That stage found no clearly lower state that is counted.", "An electron that might trap itself beside it wasn't sought.", "Only the nearest neighbours are listed, so longer bonds may be left out.", "Every value leaves out spin–orbit coupling, which in r²SCAN+rVV10 narrows the host's gap by 0.21 eV (14%). It is strong in the 5d shell of Ir, so any level or spin that involves that shell is less sure.", "The host was relaxed with its symmetry kept. On a coarser k-mesh that both codes took, VASP's gap with the supercell's PAW files differs from our DFT code's in HSE06 by +0.052 eV (+3.0%), and in DD-RSH-CAM by +0.204 eV (+11.4%). The conduction-band bottom is set by our DFT code's gap, so depths below it from VASP's cells would change by as much against VASP's own.", "DD-RSH-CAM's share of exact exchange comes from the electronic permittivity in r²SCAN, and wasn't made self-consistent. Fitted to the screening in the random-phase approximation on r²SCAN's bands, its inverse range is 1.14 Å⁻¹.", "The search can still miss a lower structure. In 91 settled defects of a random sample, twelve further random starting structures at each charge that they held lowered the least energy at some Fermi level by over 0.1 eV in 11, in r²SCAN's first supercell. The median of those falls was 0.4 eV (17% of the gap), and the largest 1.9 eV. Counting unstable charges too, 27 of 424 states fell by over 0.1 eV. This record's values include no such further random structures.", "To scale any error here, 0.1 eV is 5.7% of this crystal's gap in HSE06. The tests and other runs of ours that the methods' notes cite mostly used earlier builds of the programs."], "on r²SCAN+rVV10": ["Aligned by the mean electrostatic potential, HSE06's valence-band top lies 0.26 eV below r²SCAN+rVV10's, and its conduction-band bottom 0.07 eV above r²SCAN+rVV10's, whose gap is 1.42 eV with the supercell's settings. Unless it is said below, a deep level stays put while those edges move, so its depth changes by that edge's shift.", "With r²SCAN+rVV10, VASP also relaxed the states that are stable or nearly so in a larger supercell, of 128 atoms whose images lie 17.4 Å apart, and corrected them likewise. That changed their energies by −0.07 eV at +2, +0.16 eV at +1, +0.29 eV at +1 with the hole trapped, +0.40 eV at 0, +0.30 eV at −1 and +0.16 eV at −2. In that cell they and the perfect crystal were last relaxed with four k-points in place of one, which by itself changed their energies by up to 0.23 eV, except that a state with a trapped or a widely spread carrier kept one, and takes that change from a state without it. The results include those changes, while the structures and the relaxation that follows a capture are the first cell's. Any other charge takes the change of the nearest one that was repeated without a trapped carrier. Counting from the valence-band top, the first cell alone gave (+1/0) at 0.40 eV; (0/−1) at 1.14 eV; (−1/−2) at 1.60 eV. A still larger cell might move (+2/+1), (+1/0), (−1/−2) and the formation energy by up to as much again, either way.", "At a charge of 0, it has 4 Sb at 2.57 Å, where Al had 4 Sb at 2.67 Å. At a charge of −1, with one unpaired electron and 71% of the atoms' spin on one Ir, it has 4 Sb at 2.57 Å, where Al had 4 Sb at 2.67 Å. At a charge of +1, with one unpaired electron and 66% of the atoms' spin on one Ir, it has 4 Sb at 2.58 Å, where Al had 4 Sb at 2.67 Å. At a charge of +2, it has 4 Sb at 2.58 Å, where Al had 4 Sb at 2.67 Å. At a charge of −2, with two unpaired electrons and 71% of the atoms' spin on one Ir, it has 4 Sb at 2.55 to 2.58 Å, where Al had 4 Sb at 2.67 Å.", "The atoms then move, by 2.8 amu^½ Å in mass-weighted distance, and give 0.12 eV to phonons, so the emission peaks at 0.92 eV. By the forces that set off that motion, the phonons' mean energy is 27 meV, and so the Huang–Rhys factor is 4.4. That makes the band 0.13 eV wide at half its height in the cold, and 0.19 eV at 300 K. The two states' parabolas cross 1.8 eV up, which is the classical barrier to capture without light. Any error in HSE06's gap passes into these energies. Stiff modes rule the phonons' mean energy, so the Huang–Rhys factor is a lower bound. This isn't the light of a transition within Ir's own d or f shells, which wasn't calculated. In our tests of an earlier version of this method in GaN, emission peaks were 0.15 to 0.9 eV too low, or 4 to 26% of its gap.", "Where Ir has a partly filled d or f shell, its levels are less sure, since r²SCAN misplaces such a shell. The spin isn't settled, since in the first supercell, with no unpaired electrons the charge of −2 lies only about 0.09 eV higher than with two. That near the valence-band top, and at so high a charge, (+2/+1) may not lie in the gap at all, given the error of the correction for the cell's size.", "With the Fermi level at the valence-band top, the formation energy is 11.18 eV at a charge of −4. By these runs that charge is never stable, and in a larger cell the defect may not keep it.", "The level (+2/+1) lies inside r²SCAN's own valence band, and would leave the gap if it moved with that edge to HSE06's.", "The chemical potentials rest on energies at 0 K in r²SCAN+rVV10, by our DFT code, of the elements, the host and any competing phases, each relaxed within its symmetry and searched for lower magnetic states in small cells. Those phases were picked from lists of known and predicted crystals by earlier calculations and learned potentials' estimates, so one may have been missed. Unmeasured cells that seem to be only the host with a little of the guest weren't counted.", "The potentials depend on a compound of which our lists have no measured structure. If it isn't really so stable, the defect would usually cost less."], "on HSE06": ["Our DFT code then relaxed the perfect cell and eleven of the defect's structures in HSE06, on the same lattice but without dispersion forces. The perfect cell's atoms hardly moved. The valence-band top is the perfect cell's highest level, moved by HSE06's step from its k-point to the true top, and the gap of 1.8 eV is HSE06's by our DFT code.", "At each structure's end our DFT code searched for a lower electronic state, with the net spin free. The atoms were held in that search, so it can miss a state that is lower only once they have moved. For the states that count it found none more than 0.03 eV lower.", "With r²SCAN+rVV10, VASP also relaxed the states that are stable or nearly so in a larger supercell, of 128 atoms whose images lie 17.4 Å apart, and corrected them likewise. That changed their energies by −0.07 eV at +2, +0.16 eV at +1, +0.40 eV at 0, +0.30 eV at −1 and +0.16 eV at −2. In that cell they and the perfect crystal were last relaxed with four k-points in place of one, which by itself changed their energies by up to 0.23 eV, except that a state with a trapped or a widely spread carrier kept one, and takes that change from a state without it. HSE06 wasn't run in that cell, and its energies at those charges are given the same changes. A still larger cell might move a level by up to as much again, either way. Any other charge takes the change of the nearest one that was repeated without a trapped carrier. Where its own hole is spread and not trapped, that state takes the change of the one without it.", "As the Fermi level rises through the gap, the defect's charge goes from +1 to 0, then −1, then −2. (+1/0) lies 0.46 eV above the valence-band top and 1.30 eV below the conduction-band bottom. (0/−1) lies 0.92 eV above the valence-band top and 0.83 eV below the conduction-band bottom. (−1/−2) lies 1.34 eV above the valence-band top and 0.41 eV below the conduction-band bottom.", "At a charge of 0, it has 4 Sb at 2.56 Å, where Al had 4 Sb at 2.67 Å, and lies 0.3 Å off the site. At a charge of +1, with one unpaired electron and 45% of the atoms' spin on one Ir, it has 4 Sb at 2.58 Å, where Al had 4 Sb at 2.67 Å. At a charge of −1, with one unpaired electron and 50% of the atoms' spin on one Ir, it has 4 Sb at 2.56 Å, where Al had 4 Sb at 2.67 Å. At a charge of −2, with two unpaired electrons and 50% of the atoms' spin on one Ir, it has 4 Sb at 2.55 to 2.58 Å, where Al had 4 Sb at 2.67 Å.", "The defect's own relaxation in HSE06 gained 0.00 eV at +2, 0.00 eV at +1, 0.00 eV at 0, 0.00 eV at −1, 0.00 eV at −2, 0.00 eV at −3 and 0.03 eV at −4.", "At a charge of −1 the defect can capture a hole from the valence-band top, which frees 0.92 eV. The atoms then move, by 3.1 amu^½ Å in mass-weighted distance, and give 0.15 eV to phonons, so the emission peaks at 0.77 eV. By the forces that set off that motion, the phonons' mean energy is 28 meV, and so the Huang–Rhys factor is 5.5. That makes the band 0.15 eV wide at half its height in the cold, and 0.22 eV at 300 K. The two states' parabolas cross 0.99 eV up, which is the classical barrier to capture without light. Any error in HSE06's gap passes into these energies. Stiff modes rule the phonons' mean energy, so the Huang–Rhys factor is a lower bound. This isn't the light of a transition within Ir's own d or f shells, which wasn't calculated. This hybrid's light, as it's calculated here, wasn't checked against measurement.", "Where Ir has a partly filled d or f shell, its levels are less sure, since its starting structures and spins come from semilocal functionals, and a hybrid too can misplace such a shell."], "on DD-RSH-CAM": ["Our DFT code then relaxed the perfect cell and eleven of the defect's structures in DD-RSH-CAM, on the same lattice but without dispersion forces. The perfect cell's atoms hardly moved. The valence-band top is the perfect cell's highest level, moved by DD-RSH-CAM's step from its k-point to the true top, and the gap of 1.8 eV is DD-RSH-CAM's by our DFT code. DD-RSH-CAM's share of exact exchange falls from 100% at short range to 10% at long range, which is the inverse of the crystal's electronic permittivity, and is half way between at 0.4 Å.", "At each structure's end our DFT code searched for a lower electronic state, with the net spin free. The atoms were held in that search, so it can miss a state that is lower only once they have moved. For the states that count it found none more than 0.03 eV lower.", "With r²SCAN+rVV10, VASP also relaxed the states that are stable or nearly so in a larger supercell, of 128 atoms whose images lie 17.4 Å apart, and corrected them likewise. That changed their energies by −0.07 eV at +2, +0.16 eV at +1, +0.40 eV at 0, +0.30 eV at −1 and +0.16 eV at −2. In that cell they and the perfect crystal were last relaxed with four k-points in place of one, which by itself changed their energies by up to 0.23 eV, except that a state with a trapped or a widely spread carrier kept one, and takes that change from a state without it. DD-RSH-CAM wasn't run in that cell, and its energies at those charges are given the same changes. A still larger cell might move a level by up to as much again, either way. Any other charge takes the change of the nearest one that was repeated without a trapped carrier. Where its own hole is spread and not trapped, that state takes the change of the one without it.", "As the Fermi level rises through the gap, the defect's charge goes from +2 to +1, then 0, then −1, then −2. (+2/+1) lies 0.03 eV above the valence-band top and 1.76 eV below the conduction-band bottom. (+1/0) lies 0.48 eV above the valence-band top and 1.31 eV below the conduction-band bottom. (0/−1) lies 0.95 eV above the valence-band top and 0.85 eV below the conduction-band bottom. (−1/−2) lies 1.34 eV above the valence-band top and 0.46 eV below the conduction-band bottom.", "That puts (+2/+1) 1.58 eV, (+1/0) 1.12 eV, (0/−1) 0.72 eV and (−1/−2) 0.30 eV below HSE06's conduction-band bottom.", "At a charge of 0, it has 4 Sb at 2.55 Å, where Al had 4 Sb at 2.67 Å, and lies 0.3 Å off the site. At a charge of +1, with one unpaired electron and 50% of the atoms' spin on one Ir, it has 4 Sb at 2.57 Å, where Al had 4 Sb at 2.67 Å. At a charge of −1, with one unpaired electron and 54% of the atoms' spin on one Ir, it has 4 Sb at 2.56 Å, where Al had 4 Sb at 2.67 Å. At a charge of +2, it has 4 Sb at 2.56 Å, where Al had 4 Sb at 2.67 Å. At a charge of −2, with two unpaired electrons and 54% of the atoms' spin on one Ir, it has 4 Sb at 2.55 to 2.58 Å, where Al had 4 Sb at 2.67 Å.", "The defect's own relaxation in DD-RSH-CAM gained 0.01 eV at +2, 0.00 eV at +1, 0.01 eV at 0, 0.00 eV at −1, 0.00 eV at −2, 0.01 eV at −3 and 0.02 eV at −4.", "At a charge of −1 the defect can capture a hole from the valence-band top, which frees 0.95 eV. The atoms then move, by 3.2 amu^½ Å in mass-weighted distance, and give 0.16 eV to phonons, so the emission peaks at 0.78 eV. By the forces that set off that motion, the phonons' mean energy is 27 meV, and so the Huang–Rhys factor is 6.1. That makes the band 0.16 eV wide at half its height in the cold, and 0.23 eV at 300 K. The two states' parabolas cross 0.93 eV up, which is the classical barrier to capture without light. Any error in DD-RSH-CAM's gap passes into these energies. Stiff modes rule the phonons' mean energy, so the Huang–Rhys factor is a lower bound. This isn't the light of a transition within Ir's own d or f shells, which wasn't calculated. This hybrid's light, as it's calculated here, wasn't checked against measurement.", "Where Ir has a partly filled d or f shell, its levels are less sure, since its starting structures and spins come from semilocal functionals, and a hybrid too can misplace such a shell. That near the valence-band top, and at so high a charge, (+2/+1) may not lie in the gap at all, given the error of the correction for the cell's size."]}, "run_times": ["HSE06 single point, with a search for lower states, in our DFT code (54 atoms): 14 s on one H200.", "HSE06 relaxation, with a search for lower states, in our DFT code (54 atoms): 13 s on one H200.", "HSE06 band edges of the host in our DFT code (2 atoms): 6 s on 16 vCPUs (AMD EPYC).", "HSE06 relaxation, with a search for lower states, in our DFT code, 11 runs (54 atoms): 374 to 2,507 s each on 8 vCPUs (AMD EPYC, Intel Xeon).", "DD-RSH-CAM single point, with a search for lower states, in our DFT code (54 atoms): 16 s on one H200.", "DD-RSH-CAM relaxation, with a search for lower states, in our DFT code (54 atoms): 10 s on one H200.", "DD-RSH-CAM band edges of the host in our DFT code (2 atoms): 7 s on 16 vCPUs (AMD EPYC).", "DD-RSH-CAM relaxation, with a search for lower states, in our DFT code, 11 runs (54 atoms): 441 to 3,072 s each on 8 vCPUs (AMD EPYC, Intel Xeon).", "HSE06 single point, with a search for lower states, in our DFT code (54 atoms): 512 s on 8 vCPUs (Intel Xeon).", "DD-RSH-CAM single point, with a search for lower states, in our DFT code (54 atoms): 251 s on 8 vCPUs (Intel Xeon).", "HSE06 single point of a reference in our DFT code, 2 runs (1 atoms): 9 to 16 s each on 8 vCPUs (AMD EPYC).", "r²SCAN+rVV10 single point, with a search for lower states, in our DFT code, 6 runs (54 atoms): 58 to 198 s each on 8 vCPUs (AMD EPYC).", "r²SCAN+rVV10 single point of a reference in our DFT code, 2 runs (1 atoms): 10 to 13 s each on 8 vCPUs (Intel Xeon).", "G₀W₀ of the host in our DFT code (2 atoms): 20 s on 16 vCPUs (Intel Xeon).", "G₀W₀ of a doped supercell in our DFT code, 2 runs (54 atoms): 96 to 138 s each on 16 vCPUs (AMD EPYC, Intel Xeon)."]}